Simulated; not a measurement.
{"material": "amorphous La₀.₈Si₀.₂O₀.₉₇N₀.₄₂ on monolayer MoS₂", "family": "amorphous insulators on monolayer channels", "design": {"channel": "MoS2", "host": "La", "guest": "Si", "share": 0.2, "nitrogen": 0.3}, "what": "one periodic stack of amorphous La₀.₈Si₀.₂O₀.₉₇N₀.₄₂ and monolayer MoS₂, with two interfaces", "formula": "La36Mo12H8N20O46S24Si9", "method": "A stack is periodic, with one perfect trigonal prismatic sheet of 12 formula units between the two faces of a film of the insulator. The film was melted and quenched alone by the learned potential PET-MAD, with every mass set to 25 u, and four hydrogens on each face, which extra anions balance (two H₂O in an oxide). Restraints kept it within 21 Å, the anions apart, and each hydrogen on an anion near its face. That potential, with D3's dispersion, laid the sheet on the film and set the stack's height. Then r²SCAN+rVV10 relaxed its atoms for up to about eight steps at Γ, and r²SCAN at one other k-point lined up the sheet and the film's middle by the potentials at their atoms. The insulator's edges are medians over 6 cells of the glass alone, which PET-MAD quenched and r²SCAN relaxed. They are from PBE0 with 1/ε∞ of exact exchange, in one snapshot of PET-MAD's zero-point and 300 K vibrations. The sheet is cut from the 2H crystal, as r²SCAN+rVV10 relaxes that. Its edges are the free sheet's in HSE06, each moved as spin–orbit coupling moves r²SCAN's. The code is our DFT code, but for the crystal, the spin–orbit shifts and the glass's ε∞, which are VASP's.", "check_against_measurements": {"summary": "This method failed its check, against 20 barriers for holes by photoemission on MoS₂ and WS₂ of one or more layers. A change of insulator was 1.31 eV off (root mean square), where 0.5 was allowed and predicting no change gives 1.28. The values were 1.0 eV off, and the worst, one each of TiO₂ and ZnO, 2.5 eV. Three changes of channel on silica were 0.95 eV off, against 0.57. Six conduction edges by internal photoemission were from 0.4 eV too low to 1.4 eV too high. These figures are from before hydrogen was tethered to the anions in the melt. The channel's gap, which the barrier for electrons subtracts, is unchecked, as are the density, the permittivity and the bonds.", "properties": {}}, "caveats": ["The barriers rest on the dipoles of the film's faces, which the potential and the assumed amount of hydrogen set, and the standard errors leave that out. The potential feels no long-range field, and nothing keeps a film unpolarised. So a stack's barriers are for the film's middle, between faces whose own can differ by 2 eV. An insulator that is grown on a sheet may meet it quite differently, and its screening of the sheet's gap isn't included.", "A stack has a gap if r²SCAN gives it over 0.3 eV at its one k-point. The others are averaged in, and the mean is unsound if they are the majority.", "By our own rule, a cell is partly crystallised if its cations' strongest Bragg peak is over half a perfect crystal's. Glassy ones have 0.15 to 0.4 of it, and some lie between.", "The hybrid's gaps of these glasses can miss those of real films by about 2 eV either way. Silica's is 9.9 eV against a measured 8.9 (Afanas'ev and Stesmans, 2000).", "The quick quench leaves defects in some films, such as molecules of water, or silicon with under four anions."], "this_stack": {"electron_barrier_ev": null, "hole_barrier_ev": null, "r2scan_gap_at_one_k_point_ev": 0.033}, "mean_of_all_stacks": {"electron_barrier_ev": null, "hole_barrier_ev": null, "percent_with_a_gap": 6.667}, "partly_crystallised": false, "strongest_bragg_peak_of_the_cations": 0.351, "closest_pair_across_without_hydrogen": {"atoms": "S–N", "angstrom": 3.02}, "hydrogens_on_no_anion": 0, "oxygens_with_two_or_more_hydrogens": 0, "silicons_with_under_four_anions": 0, "quench_ps": 15.3, "structure_from_learned_potential": {"lattice_angstrom": [[11.0, 0.0, 0.0], [-5.5, 9.526, 0.0], [0.0, 0.0, 25.5]], "sites_fractional": [["Mo", 0.1241, 0.6726, 0.0559], ["S", 0.7917, 0.3401, 0.9951], ["S", 0.7921, 0.3412, 0.1175], ["Mo", 0.2906, 0.0054, 0.0567], ["S", 0.9582, 0.6731, 0.9947], ["S", 0.96, 0.6739, 0.1165], ["Mo", 0.1248, 0.1716, 0.056], ["S", 0.792, 0.8395, 0.9941], ["S", 0.7915, 0.8393, 0.117], ["Mo", 0.2911, 0.5057, 0.0558], ["S", 0.9587, 0.1742, 0.9954], ["S", 0.9588, 0.1747, 0.1169], ["Mo", 0.4565, 0.8379, 0.0565], ["S", 0.1247, 0.5061, 0.9947], ["S", 0.1231, 0.5067, 0.1162], ["Mo", 0.4576, 0.338, 0.0556], ["S", 0.1256, 0.0061, 0.995], ["S", 0.1249, 0.0059, 0.1173], ["Mo", 0.6259, 0.6735, 0.0551], ["S", 0.2914, 0.3385, 0.9952], ["S", 0.2909, 0.3378, 0.1164], ["Mo", 0.7932, 0.0059, 0.0561], ["S", 0.4583, 0.6731, 0.9945], ["S", 0.4598, 0.6731, 0.1159], ["Mo", 0.6254, 0.1748, 0.0567], ["S", 0.2902, 0.8395, 0.9962], ["S", 0.2904, 0.8376, 0.1181], ["Mo", 0.7925, 0.5071, 0.0559], ["S", 0.4582, 0.1712, 0.995], ["S", 0.458, 0.1724, 0.1175], ["Mo", 0.959, 0.84, 0.0559], ["S", 0.6254, 0.506, 0.9943], ["S", 0.6234, 0.5059, 0.1156], ["Mo", 0.958, 0.3404, 0.0562], ["S", 0.624, 0.0069, 0.9967], ["S", 0.6254, 0.0062, 0.1171], ["O", 0.5974, 0.5359, 0.778], ["O", 0.2115, 0.7082, 0.6013], ["N", 0.2138, 0.9395, 0.4361], ["O", 0.3992, 0.9393, 0.3464], ["La", 0.5118, 0.7789, 0.346], ["La", 0.9531, 0.9362, 0.5692], ["La", 0.2291, 0.2933, 0.2634], ["O", 0.4893, 0.9082, 0.6642], ["O", 0.2426, 0.0826, 0.8558], ["O", 0.7353, 0.4434, 0.3365], ["O", 0.326, 0.1902, 0.3275], ["Si", 0.8364, 0.2259, 0.5954], ["La", 0.829, 0.7666, 0.4437], ["O", 0.5712, 0.2271, 0.8007], ["O", 0.7908, 0.2475, 0.7526], ["O", 0.2354, 0.6314, 0.3359], ["La", 0.3584, 0.9635, 0.8054], ["La", 0.9217, 0.8406, 0.2749], ["La", 0.0179, 0.3278, 0.8702], ["O", 0.1422, 0.8209, 0.2759], ["O", 0.456, 0.3696, 0.7039], ["N", 0.7029, 0.2868, 0.426], ["N", 0.5731, 0.6606, 0.6871], ["N", 0.9139, 0.5846, 0.423], ["N", 0.6119, 0.0021, 0.7982], ["Si", 0.0352, 0.6133, 0.7843], ["O", 0.2764, 0.403, 0.8714], ["N", 0.1409, 0.219, 0.5522], ["O", 0.9668, 0.8683, 0.3639], ["La", 0.9676, 0.609, 0.6303], ["N", 0.9368, 0.4003, 0.5859], ["N", 0.314, 0.3356, 0.4275], ["La", 0.1361, 0.771, 0.3664], ["O", 0.6259, 0.3929, 0.5387], ["O", 0.0883, 0.7821, 0.7882], ["La", 0.6442, 0.6107, 0.5891], ["O", 0.4509, 0.5295, 0.3108], ["La", 0.7654, 0.0545, 0.2376], ["O", 0.9227, 0.0325, 0.877], ["N", 0.5923, 0.9278, 0.4246], ["La", 0.3745, 0.0475, 0.2744], ["O", 0.8045, 0.8586, 0.6423], ["O", 0.7784, 0.218, 0.8602], ["N", 0.7803, 0.6137, 0.2314], ["O", 0.5987, 0.6596, 0.4128], ["O", 0.8588, 0.1258, 0.5515], ["N", 0.9352, 0.7027, 0.5467], ["La", 0.8458, 0.4329, 0.5015], ["O", 0.719, 0.782, 0.5258], ["Si", 0.7533, 0.7504, 0.6933], ["La", 0.7312, 0.3781, 0.2486], ["O", 0.6281, 0.7401, 0.8549], ["Si", 0.4876, 0.5209, 0.7296], ["N", 0.4284, 0.5277, 0.5497], ["La", 0.6848, 0.9598, 0.88], ["O", 0.1501, 0.9683, 0.6268], ["La", 0.8146, 0.129, 0.4182], ["Si", 0.6105, 0.301, 0.5916], ["O", 0.4618, 0.3147, 0.2322], ["O", 0.6668, 0.1885, 0.5834], ["La", 0.1839, 0.4796, 0.5613], ["La", 0.5105, 0.7679, 0.4954], ["La", 0.2612, 0.2479, 0.6419], ["N", 0.9604, 0.0421, 0.4687], ["O", 0.696, 0.4152, 0.6359], ["O", 0.3465, 0.767, 0.7662], ["La", 0.3749, 0.9619, 0.6067], ["La", 0.3754, 0.3177, 0.5121], ["La", 0.3802, 0.6398, 0.8297], ["O", 0.9399, 0.3879, 0.367], ["O", 0.8057, 0.8603, 0.7453], ["O", 0.1056, 0.5498, 0.8257], ["La", 0.5128, 0.431, 0.372], ["La", 0.1505, 0.6019, 0.2494], ["La", 0.4689, 0.049, 0.4305], ["O", 0.1073, 0.1584, 0.7076], ["Si", 0.8176, 0.4297, 0.3882], ["La", 0.6936, 0.4062, 0.7325], ["O", 0.4188, 0.854, 0.8827], ["O", 0.0645, 0.2566, 0.799], ["N", 0.0111, 0.3258, 0.4774], ["N", 0.6665, 0.832, 0.2723], ["O", 0.0908, 0.2872, 0.3374], ["N", 0.2956, 0.5167, 0.2216], ["Si", 0.9537, 0.2984, 0.3166], ["Si", 0.6888, 0.1783, 0.8051], ["La", 0.0321, 0.3281, 0.7188], ["N", 0.0116, 0.0731, 0.2393], ["La", 0.2747, 0.253, 0.7897], ["Si", 0.0059, 0.186, 0.5092], ["La", 0.7973, 0.7144, 0.8166], ["O", 0.2015, 0.4277, 0.6487], ["O", 0.0572, 0.5686, 0.7235], ["La", 0.1865, 0.4603, 0.4118], ["O", 0.5989, 0.1308, 0.2458], ["La", 0.6885, 0.9897, 0.7117], ["La", 0.5532, 0.6149, 0.2296], ["La", 0.161, 0.7741, 0.5042], ["O", 0.4419, 0.2081, 0.5995], ["O", 0.2573, 0.6356, 0.4764], ["N", 0.8436, 0.6655, 0.6965], ["O", 0.866, 0.5391, 0.7987], ["O", 0.8438, 0.1727, 0.6537], ["O", 0.8229, 0.1381, 0.3246], ["La", 0.1465, 0.0983, 0.3989], ["La", 0.3272, 0.6665, 0.6889], ["O", 0.4103, 0.9252, 0.5183], ["N", 0.3356, 0.4986, 0.7533], ["La", 0.0677, 0.9261, 0.7145], ["O", 0.2848, 0.0657, 0.7443], ["N", 0.9529, 0.3715, 0.2593], ["H", 0.4624, 0.3023, 0.1946], ["H", 0.264, 0.4933, 0.1835], ["H", 0.8103, 0.6324, 0.1928], ["H", 0.028, 0.0645, 0.2002], ["H", 0.3682, 0.8347, 0.9154], ["H", 0.3185, 0.3985, 0.904], ["H", 0.2516, 0.0937, 0.8932], ["H", 0.0152, 0.0434, 0.8769]]}, "structure_after_r2scan": {"lattice_angstrom": [[11.0, 0.0, 0.0], [-5.5, 9.526, 0.0], [0.0, 0.0, 25.5]], "sites_fractional": [["Mo", 0.0979, 0.6536, 0.0529], ["S", 0.7635, 0.3198, 0.9926], ["S", 0.765, 0.3219, 0.1158], ["Mo", 0.2636, 0.9866, 0.054], ["S", 0.9308, 0.6533, 0.9916], ["S", 0.9329, 0.6541, 0.1132], ["Mo", 0.0967, 0.1509, 0.0539], ["S", 0.7642, 0.8203, 0.9923], ["S", 0.7654, 0.8199, 0.115], ["Mo", 0.2662, 0.4869, 0.0543], ["S", 0.9307, 0.1537, 0.9924], ["S", 0.9306, 0.154, 0.1149], ["Mo", 0.4311, 0.818, 0.0543], ["S", 0.0987, 0.4858, 0.993], ["S", 0.097, 0.4875, 0.1142], ["Mo", 0.4309, 0.319, 0.054], ["S", 0.099, 0.9873, 0.9921], ["S", 0.097, 0.9848, 0.1148], ["Mo", 0.5974, 0.6542, 0.053], ["S", 0.2642, 0.3182, 0.9937], ["S", 0.2634, 0.3174, 0.1152], ["Mo", 0.7645, 0.9862, 0.054], ["S", 0.4305, 0.6529, 0.9922], ["S", 0.4326, 0.6532, 0.1149], ["Mo", 0.5989, 0.1556, 0.0548], ["S", 0.265, 0.8207, 0.9934], ["S", 0.2638, 0.8186, 0.1153], ["Mo", 0.7648, 0.4863, 0.0533], ["S", 0.4316, 0.153, 0.993], ["S", 0.4302, 0.152, 0.1153], ["Mo", 0.9324, 0.8212, 0.0529], ["S", 0.5971, 0.4861, 0.9923], ["S", 0.5983, 0.4874, 0.1142], ["Mo", 0.9291, 0.32, 0.0539], ["S", 0.5969, 0.9876, 0.9945], ["S", 0.598, 0.9865, 0.1156], ["O", 0.6066, 0.5455, 0.7801], ["O", 0.2263, 0.7145, 0.6017], ["N", 0.2171, 0.9426, 0.436], ["O", 0.407, 0.9416, 0.3456], ["La", 0.5174, 0.7848, 0.3472], ["La", 0.9625, 0.9444, 0.5724], ["La", 0.235, 0.2977, 0.2658], ["O", 0.5041, 0.917, 0.6637], ["O", 0.2515, 0.0912, 0.857], ["O", 0.7351, 0.4426, 0.3358], ["O", 0.3293, 0.1931, 0.327], ["Si", 0.8484, 0.2338, 0.5969], ["La", 0.8365, 0.7723, 0.4462], ["O", 0.5839, 0.2315, 0.804], ["O", 0.8064, 0.2613, 0.7563], ["O", 0.2414, 0.6349, 0.336], ["La", 0.3746, 0.9788, 0.8053], ["La", 0.9279, 0.8453, 0.2747], ["La", 0.0324, 0.3684, 0.8686], ["O", 0.1458, 0.8249, 0.2755], ["O", 0.4728, 0.3826, 0.7037], ["N", 0.7065, 0.2903, 0.4265], ["N", 0.5829, 0.6722, 0.6898], ["N", 0.9152, 0.5877, 0.4216], ["N", 0.632, 0.0099, 0.8013], ["Si", 0.0493, 0.6313, 0.7841], ["O", 0.2824, 0.4206, 0.8751], ["N", 0.1532, 0.2225, 0.5512], ["O", 0.9714, 0.8725, 0.3632], ["La", 0.9816, 0.6178, 0.6311], ["N", 0.95, 0.4087, 0.5865], ["N", 0.3194, 0.3409, 0.4288], ["La", 0.1344, 0.772, 0.3685], ["O", 0.638, 0.3998, 0.5409], ["O", 0.1014, 0.7989, 0.787], ["La", 0.6561, 0.6141, 0.5924], ["O", 0.4548, 0.5324, 0.3093], ["La", 0.7675, 0.0591, 0.235], ["O", 0.9145, 0.9523, 0.8712], ["N", 0.6038, 0.936, 0.4247], ["La", 0.3785, 0.0486, 0.2759], ["O", 0.8183, 0.8743, 0.6473], ["O", 0.7916, 0.2268, 0.8641], ["N", 0.7856, 0.6192, 0.2283], ["O", 0.6033, 0.6628, 0.4145], ["O", 0.8746, 0.1343, 0.5542], ["N", 0.9442, 0.7082, 0.5467], ["La", 0.8546, 0.4381, 0.5011], ["O", 0.7265, 0.7852, 0.5284], ["Si", 0.7629, 0.758, 0.6963], ["La", 0.7336, 0.3818, 0.2487], ["O", 0.6286, 0.7426, 0.8621], ["Si", 0.4985, 0.5297, 0.7313], ["N", 0.4386, 0.528, 0.5542], ["La", 0.7022, 0.9674, 0.8815], ["O", 0.1578, 0.971, 0.6284], ["La", 0.8235, 0.1354, 0.417], ["Si", 0.6232, 0.3069, 0.5935], ["O", 0.4652, 0.3216, 0.2303], ["O", 0.6802, 0.1956, 0.5835], ["La", 0.1944, 0.4836, 0.5621], ["La", 0.521, 0.7748, 0.4957], ["La", 0.2757, 0.2565, 0.6446], ["N", 0.9654, 0.0445, 0.47], ["O", 0.7094, 0.4174, 0.6388], ["O", 0.3637, 0.7828, 0.7649], ["La", 0.3853, 0.9692, 0.6078], ["La", 0.3866, 0.3201, 0.5126], ["La", 0.3969, 0.6556, 0.8288], ["O", 0.9413, 0.3919, 0.366], ["O", 0.8165, 0.8619, 0.7494], ["O", 0.1283, 0.5804, 0.8269], ["La", 0.5181, 0.4373, 0.3734], ["La", 0.1574, 0.6079, 0.2527], ["La", 0.4751, 0.0528, 0.4311], ["O", 0.1182, 0.17, 0.7115], ["Si", 0.8187, 0.4318, 0.3879], ["La", 0.7067, 0.4174, 0.7355], ["O", 0.434, 0.8686, 0.8847], ["O", 0.0669, 0.2663, 0.8044], ["N", 0.0156, 0.3282, 0.4773], ["N", 0.6672, 0.8363, 0.269], ["O", 0.089, 0.2878, 0.3372], ["N", 0.2962, 0.5162, 0.2177], ["Si", 0.9543, 0.3025, 0.3153], ["Si", 0.7042, 0.1863, 0.808], ["La", 0.0414, 0.3363, 0.7191], ["N", 0.0198, 0.0769, 0.2372], ["La", 0.2797, 0.2629, 0.7919], ["Si", 0.0144, 0.1907, 0.5097], ["La", 0.8082, 0.7246, 0.8246], ["O", 0.2091, 0.4311, 0.6492], ["O", 0.0672, 0.5793, 0.7244], ["La", 0.1915, 0.4639, 0.4121], ["O", 0.6019, 0.1371, 0.239], ["La", 0.7, 0.994, 0.7127], ["La", 0.5543, 0.6164, 0.2282], ["La", 0.1715, 0.7809, 0.5056], ["O", 0.4544, 0.215, 0.6015], ["O", 0.267, 0.6419, 0.4766], ["N", 0.8506, 0.6702, 0.6944], ["O", 0.8828, 0.5518, 0.8019], ["O", 0.8539, 0.1818, 0.6557], ["O", 0.8202, 0.1426, 0.3217], ["La", 0.1512, 0.1022, 0.4004], ["La", 0.3411, 0.6745, 0.6882], ["O", 0.4189, 0.9336, 0.5187], ["N", 0.3433, 0.5035, 0.7543], ["La", 0.0766, 0.9363, 0.7167], ["O", 0.2992, 0.0801, 0.7444], ["N", 0.9568, 0.3775, 0.2578], ["H", 0.4635, 0.3029, 0.1932], ["H", 0.2318, 0.4713, 0.1859], ["H", 0.8252, 0.6493, 0.1911], ["H", 0.0426, 0.0766, 0.198], ["H", 0.374, 0.8437, 0.9151], ["H", 0.3363, 0.4184, 0.9045], ["H", 0.2518, 0.0942, 0.8947], ["H", 0.0152, 0.0116, 0.8678]]}, "definitions": "The barrier for holes is the channel's valence edge less the insulator's, and that for electrons is the insulator's conduction edge less the channel's. By our own rule, the glass's valence edge passes over one filled level for every 20 anions, which in oxides usually puts it 0.2 to 0.7 eV under the highest, and with nitrogen can put it further. Its conduction edge passes over up to as many empty levels that are spread over fewer than ten atoms.", "notes_on_the_results": {"why_null": "Most of this design's stacks have no gap, so charge can cross their interfaces and pin the line-up. The mean barriers are left null, as are those of each stack with no gap."}, "run_times": ["r²SCAN and HSE06 on the channel in our DFT code, 2 runs (3 to 12 atoms): 8 to 30 s each on 16 vCPUs (AMD EPYC, Intel Xeon).", "melt, quench and vibrations of the glass with PET-MAD, 6 runs (98 atoms): 1,778 to 2,466 s each on 4 vCPUs (AMD EPYC).", "r²SCAN relaxation of the glass in our DFT code, 6 runs (98 atoms): 191 to 949 s each on 16 vCPUs (AMD EPYC, Intel Xeon).", "levels of the glass in our DFT code, once with HSE06 and twice with dielectric-dependent PBE0, 6 runs (98 atoms): 305 to 619 s each on 16 vCPUs (AMD EPYC, Intel Xeon).", "melt and quench of the film with PET-MAD, 16 runs (119 atoms): 1,715 to 2,528 s each on 4 vCPUs (AMD EPYC).", "relaxation of the sheet on the film with PET-MAD and D3, 16 runs (155 atoms): 353 to 693 s each on 4 vCPUs (AMD EPYC).", "r²SCAN+rVV10 relaxation of the stack in our DFT code, 15 runs (155 atoms): 92 to 484 s each on 16 vCPUs (AMD EPYC, Intel Xeon).", "r²SCAN+rVV10 relaxation of the stack in our DFT code, with no result as it stopped with an error, 2 runs: 396 to 508 s each on 16 vCPUs (AMD EPYC)."]}